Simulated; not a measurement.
{"material": "amorphous Si₆₆B₂₃Al₆Zr₅ oxynitride with 40% N", "family": "silicate glasses and oxynitrides", "design": {"base": "Si", "second": "B", "second_percent": 23, "third": "Al", "third_percent": 6, "fourth": "Zr", "fourth_percent": 5, "nitrogen": 40}, "nominal_atomic_percent": {"Al": 2.36, "B": 9.03, "N": 24.29, "O": 36.43, "Si": 25.92, "Zr": 1.96}, "method": "One cell of this glass, which learned potentials quenched from the melt and DFT then relaxed. One cell's values scatter about the glass's. Springs kept the hot anions from pairing. So fast a quench leaves more disorder than a real glass has, and the composition may really crystallise or unmix. VASP then calculated the cells in r²SCAN+rVV10 at one k-point, without spin. A cell counts as relaxed if no force is over 0.15 eV/Å. A learned potential proposes how the ions follow a strain or a field, and directions in which it slides are pinned. That can leave one cell's modulus a fifth too high. The moduli are Voigt's averages, an upper bound. Neighbours are counted within 1.32 times the cation's usual distance to its three nearest anions, and their means are over the cations. The mean bond length averages each kind of bond's median. The formation energy is from the elements' crystals and molecules, whose runs had their own cutoff and k-meshes, with no correction. The electrons' responses are plain r²SCAN's. The spectrum is of independent electrons on a finer mesh, with the empty bands raised by HSE06's shift. Tauc's line is fitted where α is 30,000 to 200,000 per cm, and no gap is given where it ends well below the cells' lowest transitions. The index is at 633 nm, from ε∞ in a finite field, with that spectrum's dispersion.", "check_against_measurements": {"summary": "Against measurements on dense films and bulk glasses of oxides and oxynitrides, this method's mean error, and its root-mean-square error in a change, were: density 1% low and 5% (45 cases); Young's modulus 18% low and 21% (29 cases); index 1% high and 3% (34 cases); dielectric constant κ 3% low and 37% (76 cases); Tauc gap 13% low and 23% (31 cases, and 1 with no value). Over amorphous materials of all sorts, they were 1% high and 2% for 50 bond lengths, and 1% high and 13% for 53 coordination numbers. No formation energy or thermal conductivity was compared.", "properties": {"density": {"bar": "met", "least_change_taken_as_resolved": "12%"}, "Young's modulus": {"bar": "missed, with an error in a change of 21% (23% among films), against a bar of 11% and 64% for predicting no change", "least_change_taken_as_resolved": "26%"}, "refractive index": {"bar": "missed, with an error in a change of 4.1% among films, against a bar of 3.5% and 19% for predicting no change", "least_change_taken_as_resolved": "7%"}, "dielectric constant κ": {"bar": "missed, with an error in a change of 37% (45% among films), against a bar of 15% and 90% for predicting no change", "least_change_taken_as_resolved": "57%"}, "Tauc gap": {"bar": "missed, with an error in a change of 23%, against a bar of 9% and 39% for predicting no change", "least_change_taken_as_resolved": "26%"}, "mean bond length": {"bar": "missed, with an error in a change of 2.7% among films, against a bar of 2% and 22% for predicting no change", "least_change_taken_as_resolved": "4%"}, "mean coordination number": {"bar": "missed, with an error in a change of 13% (15% among films), against a bar of 10% and 69% for predicting no change", "least_change_taken_as_resolved": "17%"}}}, "caution": "Some of these results are doubtful; see the notes after them.", "atoms_in_the_cell": {"Al": 2, "B": 9, "N": 25, "O": 37, "Si": 27, "Zr": 2}, "density_g_per_cm3": 2.917, "youngs_modulus_gpa": 150.16, "mean_coordination": 3.9, "mean_bond_length_angstrom": 1.676, "formation_energy_ev_per_atom": -2.09, "static_dielectric_constant": 6.664, "refractive_index": 1.789, "tauc_gap_ev": 4.545, "bulk_modulus_gpa": 94.671, "shear_modulus_gpa": 60.762, "electronic_dielectric_constant": 3.132, "hse06_gap_between_levels_at_gamma_ev": 4.161, "failures": [], "structure_from_the_learned_potential": {"cubic_cell_side_angstrom": 10.539, "positions_angstrom": {"Al": [[9.309, 7.817, 0.37], [9.925, 9.178, 8.564]], "B": [[5.738, 3.801, 6.666], [4.48, 2.294, 0.519], [5.244, 4.377, 10.138], [2.305, 2.093, 1.941], [9.638, 2.272, 5.771], [7.416, 6.887, 2.015], [4.403, 5.45, 7.114], [8.041, 7.381, 8.14], [8.018, 4.204, 5.829]], "N": [[0.761, 4.267, 7.41], [2.738, 0.892, 2.512], [9.044, 0.2, 8.2], [10.335, 6.306, 0.772], [3.116, 5.344, 6.513], [4.005, 9.337, 2.35], [4.988, 3.546, 5.372], [7.144, 3.813, 6.989], [5.042, 6.626, 6.517], [6.454, 5.081, 9.75], [9.152, 8.216, 4.442], [0.18, 1.704, 6.524], [9.223, 1.045, 2.462], [6.669, 7.611, 8.517], [3.187, 2.772, 0.985], [9.381, 3.709, 5.589], [6.777, 7.467, 3.119], [1.665, 4.209, 4.748], [4.684, 9.3, 7.345], [2.377, 7.806, 0.733], [1.082, 2.77, 2.352], [10.393, 9.237, 10.405], [8.853, 1.073, 5.374], [2.191, 5.224, 1.975], [10.285, 9.121, 6.723]], "O": [[5.323, 3.029, 10.293], [4.02, 0.962, 8.811], [9.385, 8.945, 1.971], [8.42, 7.127, 6.872], [5.115, 7.157, 0.563], [1.112, 7.575, 8.882], [0.819, 7.332, 2.984], [4.923, 4.321, 7.688], [0.968, 9.687, 3.543], [0.063, 6.335, 5.871], [7.264, 2.377, 3.872], [3.271, 10.118, 4.85], [6.459, 0.261, 8.785], [6.661, 8.514, 5.665], [7.311, 10.144, 3.691], [3.958, 6.498, 4.097], [2.188, 10.005, 9.768], [1.561, 1.912, 8.816], [2.242, 10.4, 7.246], [5.512, 4.075, 2.897], [9.051, 7.597, 9.055], [0.012, 1.221, 0.471], [7.815, 2.503, 9.282], [5.032, 1.362, 3.518], [8.95, 4.905, 8.866], [1.548, 4.545, 10.027], [2.654, 8.016, 6.028], [7.981, 5.641, 2.121], [9.356, 3.599, 1.139], [5.012, 1.092, 0.924], [8.147, 0.121, 0.149], [4.623, 9.305, 10.141], [10.292, 4.929, 3.132], [2.735, 2.588, 6.625], [4.059, 5.01, 10.392], [7.447, 5.112, 4.986], [7.546, 7.384, 0.643]], "Si": [[9.478, 5.096, 1.734], [2.738, 4.376, 0.561], [3.242, 9.506, 6.362], [9.703, 7.716, 5.99], [4.398, 0.505, 2.286], [1.372, 6.674, 1.601], [1.264, 2.651, 7.398], [7.443, 8.616, 4.215], [10.151, 2.254, 1.673], [9.557, 10.515, 0.983], [9.724, 0.251, 6.637], [0.288, 4.696, 5.824], [5.825, 8.046, 7.01], [3.126, 3.837, 5.697], [2.557, 9.995, 3.384], [4.053, 8.412, 0.864], [3.516, 6.736, 5.612], [7.898, 0.861, 9.232], [4.997, 10.203, 8.829], [8.177, 1.003, 3.817], [10.346, 8.565, 3.281], [2.461, 0.601, 8.677], [5.699, 2.785, 3.892], [1.43, 8.628, 10.096], [1.26, 4.272, 3.108], [7.605, 4.03, 8.735], [6.334, 6.791, 10.056]], "Zr": [[0.305, 5.581, 8.951], [5.858, 5.717, 3.99]]}}, "structure_relaxed_by_dft": {"cubic_cell_side_angstrom": 10.501, "positions_angstrom": {"Al": [[9.274, 7.8, 0.348], [10.039, 9.059, 8.489]], "B": [[5.718, 3.771, 6.649], [4.485, 2.268, 0.501], [5.257, 4.345, 10.076], [2.296, 2.074, 1.905], [9.596, 2.251, 5.753], [7.372, 6.878, 1.995], [4.372, 5.424, 7.129], [8.021, 7.358, 8.096], [7.988, 4.19, 5.785]], "N": [[0.755, 4.248, 7.374], [2.724, 0.887, 2.504], [9.073, 0.12, 8.179], [10.305, 6.288, 0.761], [3.088, 5.307, 6.528], [3.98, 9.288, 2.366], [4.957, 3.52, 5.365], [7.124, 3.795, 6.948], [5.009, 6.598, 6.516], [6.466, 5.053, 9.701], [9.077, 8.159, 4.391], [0.172, 1.688, 6.519], [9.17, 1.04, 2.447], [6.656, 7.595, 8.481], [3.183, 2.749, 0.95], [9.343, 3.683, 5.553], [6.706, 7.459, 3.077], [1.678, 4.18, 4.718], [4.65, 9.273, 7.331], [2.385, 7.76, 0.711], [1.076, 2.758, 2.31], [10.36, 9.226, 10.39], [8.819, 1.051, 5.347], [2.209, 5.201, 1.954], [10.271, 9.066, 6.624]], "O": [[5.344, 2.998, 10.247], [4.033, 0.981, 8.807], [9.321, 8.908, 1.955], [8.388, 7.087, 6.825], [5.106, 7.106, 0.57], [1.099, 7.717, 8.811], [0.824, 7.316, 2.967], [4.907, 4.286, 7.677], [0.927, 9.668, 3.535], [0.074, 6.301, 5.847], [7.229, 2.387, 3.867], [3.186, 10.107, 4.895], [6.468, 0.25, 8.695], [6.605, 8.482, 5.625], [7.246, 10.117, 3.658], [3.896, 6.481, 4.109], [2.218, 10.076, 9.916], [1.564, 1.953, 8.834], [2.195, 10.327, 7.357], [5.46, 4.079, 2.897], [9.053, 7.545, 9.006], [10.473, 1.232, 0.441], [7.849, 2.465, 9.211], [4.994, 1.365, 3.521], [8.95, 4.883, 8.814], [1.558, 4.594, 9.948], [2.606, 7.983, 6.059], [7.95, 5.642, 2.108], [9.288, 3.59, 1.135], [5.011, 1.067, 0.931], [8.084, 0.086, 0.142], [4.643, 9.254, 10.107], [10.265, 4.913, 3.111], [2.722, 2.548, 6.617], [4.064, 4.979, 10.308], [7.42, 5.11, 4.949], [7.525, 7.366, 0.615]], "Si": [[9.436, 5.087, 1.719], [2.741, 4.359, 0.526], [3.179, 9.476, 6.402], [9.657, 7.673, 5.924], [4.387, 0.487, 2.291], [1.38, 6.644, 1.59], [1.253, 2.635, 7.395], [7.379, 8.586, 4.173], [10.095, 2.25, 1.657], [9.498, 10.476, 0.973], [9.706, 0.219, 6.601], [0.286, 4.659, 5.784], [5.794, 8.022, 6.985], [3.109, 3.809, 5.699], [2.52, 9.977, 3.405], [4.055, 8.37, 0.875], [3.468, 6.705, 5.634], [7.913, 0.817, 9.173], [5.001, 10.172, 8.801], [8.124, 1.002, 3.799], [10.284, 8.532, 3.257], [2.465, 0.641, 8.748], [5.664, 2.785, 3.887], [1.448, 8.677, 10.116], [1.271, 4.251, 3.076], [7.605, 3.997, 8.686], [6.319, 6.764, 10.005]], "Zr": [[0.312, 5.612, 8.864], [5.808, 5.719, 3.986]]}}, "notes_on_the_results": {"known_limit": "Over the 6 cells of amorphous Si₆₆B₂₃Al₆Zr₅ oxynitride with 40% N, 3 of the 54 B atoms have only two neighbours. The learned potential's fast quench often leaves such atoms, so boron's coordination here, and the properties that depend on it, needn't be a real glass's."}, "run_times": ["melt and quench on the learned potential PET-MAD-S 1.6 (with VASP's single points, to correct its pressure), 6 runs (97 to 102 atoms): 5,205 to 14,040 s each on 4 vCPUs (AMD EPYC).", "r²SCAN+rVV10 relaxation in VASP, 6 runs (97 to 102 atoms): 360 to 554 s each on 16 vCPUs (AMD EPYC, Intel Xeon).", "r²SCAN response to a field in VASP, 4 runs (97 to 102 atoms): 995 to 1,760 s each on 16 vCPUs (AMD EPYC, Intel Xeon).", "r²SCAN+rVV10 force constants in VASP, 4 runs (97 to 102 atoms): 541 to 752 s each on 16 vCPUs (AMD EPYC).", "r²SCAN+rVV10 elastic constants in VASP, 6 runs (97 to 102 atoms): 755 to 1,125 s each on 16 vCPUs (AMD EPYC).", "HSE06 levels in VASP, 4 runs (97 to 102 atoms): 113 to 187 s each on 16 vCPUs (AMD EPYC, Intel Xeon).", "r²SCAN optical spectrum in VASP, 4 runs (97 to 102 atoms): 351 to 695 s each on 16 vCPUs (AMD EPYC)."]}